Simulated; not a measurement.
{"formula": "Ag2InGaS4", "space_group": "I-4", "property": "lattice thermal conductivity", "of": {"temperature_K": 600}, "method": {"name": "the phonons' Boltzmann equation with three-phonon, four-phonon and isotope scattering, and wave-like tunnelling between branches, on forces from r²SCAN", "program": "The DFT code, phono3py 4.13 and FourPhonon 1.3, with our own scripts for the force constants", "known_error": "In our tests near 300 K, some in PBEsol, crystals that were too anharmonic for this method or had imaginary modes came out at 0.3 to 4 times the measured value."}, "notes": ["In and Ga are ordered here on sites with like surroundings, over which a real sample may mix them at random. The conductivity is the ordered model's. Scattering by disorder is left out, so the disordered alloy's may be several times lower, above all where it mixes unlike masses.", "An element's sites are numbered in the order in which the structure lists them.", "Wavevectors q are in the reciprocal axes of the conventional cell.", "The remaining notes are on the crystal's structure and ground state.", "r²SCAN puts Cu's and Ag's filled d levels too high, so such a compound's gap is typically 0.6 to 1.1 eV too narrow, and can close."], "caution": "Some of these results are doubtful; see the notes after them.", "values": {"conductivity_W_per_m_K": null}, "structure": {"cell": {"a": 5.823, "c": 10.873}, "sites": [["Ag", "2a", 0, 0, 0], ["Ag", "2c", 0, 0.5, 0.25], ["In", "2b", 0, 0, 0.5], ["Ga", "2d", 0, 0.5, 0.75], ["S", "8g", 0.2244, 0.2653, 0.6316]], "relaxed_in": "r²SCAN", "starting_structure": "a calculated one from the Materials Project"}, "ground_state": {"method": "r²SCAN", "program": "dft", "energy_above_hull_meV_per_atom": 0, "magnetic_order": "none"}, "notes_on_the_results": {"notes": ["The conductivity isn't settled, since in displacements as large as thermal motion's at 600 K the cubic forces are 31.2% of the harmonic ones, and we trust force constants of the lattice at rest only up to 30%. The fitted force constants give no imaginary phonon.", "Its phonons' widths are on average 9.3% of their frequencies, where we trust this perturbation theory only up to 8%. Without four-phonon scattering, whose calculated rates are unsure once they are so high, the mean width would be 4.7%. The solution itself came to 0.44 W/(m K), as a mean over directions. That and the figures below may be far off, and count as no values. In our tests, crystals that were too anharmonic mostly came out at 0.4 to 0.9 times their measured conductivities, but CuI at 4 times. The force constants were fitted to the forces in 178 randomly displaced supercells, with Born charges found by perturbation theory with r²SCAN.", "By direction, the solution came to 0.45 W/(m K) in the plane of a and b, and 0.43 along c.", "The heat capacity is 1.76 MJ/(m³ K). In displacements as large as classical thermal motion's, the cubic forces are 31% of the harmonic ones. The strongest bonds set that figure, which says little of a loosely held atom. Over all the modes, most of which carry little heat, the phonons' widths are on average 9.3% of their frequencies, and would be 4.7% without four-phonon scattering. Four-phonon collisions make 45% of the scattering of those that carry the heat.", "Half of the heat is carried by phonons below 25 cm⁻¹, and nine tenths below 96, in a spectrum that reaches 367 and whose widest gap runs from 237 to 273. Half is carried by free paths of over 6.9 nm, in modes that hold 0.60% of the heat capacity. Half is carried by phonons that are faster than 1.6 km/s, and half by those that live longer than 3.8 ps. These medians follow whichever modes still carry the heat, so more scattering can raise them.", "By frequency, in steps of 20 cm⁻¹ from zero, the shares of the heat are 33, 33, 15, 5, 6, 1, 1, 1, 0 and 0%, with 5% above 200. By branch, counted from the lowest at each wavevector, the first 6 carry 31, 25, 11, 4, 8 and 3%, and the other 18 together 18%.", "These are the 8 modes with the largest shares of the heat on this mesh of 1,210 wavevectors, each with its number of equivalent wavevectors, its frequency, speed and lifetime, and their joint share: branch 2 at q = (1/11, 0, 0), ×4, 11 cm⁻¹, 2.0 km/s, 34 ps, 6.6%; branch 1 at q = (1/11, 0, 1/5), ×8, 12 cm⁻¹, 1.4 km/s, 28 ps, 5.0%; branch 1 at q = (1/11, 0, 0), ×4, 10 cm⁻¹, 1.9 km/s, 24 ps, 4.2%; branch 3 at q = (0, 0, 1/5), ×2, 24 cm⁻¹, 3.6 km/s, 9.6 ps, 3.7%; branch 3 at q = (1/11, 0, 0), ×4, 21 cm⁻¹, 4.0 km/s, 4.2 ps, 3.1%; branch 1 at q = (1/11, 1/11, 1/5), ×8, 15 cm⁻¹, 1.6 km/s, 14 ps, 2.9%; branch 2 at q = (1/11, 0, 1/5), ×8, 19 cm⁻¹, 2.0 km/s, 6.9 ps, 2.6%; branch 2 at q = (1/11, 1/11, 1/5), ×8, 16 cm⁻¹, 1.6 km/s, 9.3 ps, 2.0%. The modes nearest Γ also stand for the longer waves that the mesh misses, so their shares, and those of the lowest frequencies, depend on the mesh. The four-phonon rates are sampled at random, so the lifetime and share of a mode that is scattered mostly that way can be far off.", "It would be 76% higher without four-phonon scattering, the same with one isotope of each element, and the same by relaxation times, which treat every collision as resisting the flow. Tunnelling between modes gives 39% of it, or 0.17 W/(m K), which is left out of the shares of the heat above. Our own correction for the longest sound waves, which phono3py's mesh samples poorly, gives 9% of the conductivity. In grains of 100 nm, whose walls scatter every phonon, it is 0.41 W/(m K), or 93% as much. Of the heat in those grains, tunnelling aside, half is carried below 30 cm⁻¹ and nine tenths below 99, and the lowest three branches carry 62%. With the bulk crystal's tunnelling, the conductivity within such a grain is 0.41 W/(m K) along a, 0.41 along b and 0.39 along c. Tunnelling isn't calculated again for the mean values without four-phonon scattering, with one isotope of each element and in grains, but is held at 0.17 W/(m K).", "By the fitted force constants, the lowest optical mode at Γ is 32 cm⁻¹, moving the atoms mostly perpendicular to c, with 80% of its kinetic energy on Ag (43% on Ag2 and 37% on Ag1) and 13% on S; and the lowest mode of the waves that double the cell, at q = (1/2, 0, 1/2), is 32 cm⁻¹, with 64% of its kinetic energy on Ag (38% on Ag2 and 26% on Ag1), 15% on S and 15% on In. Under 40 cm⁻¹ the fit can be off by tens of cm⁻¹, and can hide a weak instability.", "At 600 K its phonons are strongly damped. Heat then also shifts their frequencies, which is left out, and can change the value by a third or more.", "A separate calculation of its harmonic spectrum, by frozen waves, found no imaginary mode at its own wavevectors."]}, "run_times": {"this_property": ["Drawing of randomly displaced supercells: 2 s on 4 vCPUs (AMD EPYC).", "r²SCAN single point, 100 runs: from 6 s (32 atoms, 12 k-points) to 18 s (40 atoms, 16 k-points) on 16 vCPUs (AMD EPYC), summing to 17 min.", "r²SCAN single point, 82 runs: from 10 s (24 atoms, 9 k-points) to 26 s (32 atoms, 9 k-points) on 4 vCPUs (AMD EPYC), summing to 25 min.", "r²SCAN DFPT permittivity and Born charges with their ground state (8 atoms, 128 k-points, 9×9×9 k-mesh for the density and further k-points of its own for the field's response): 3.5 min on 4 vCPUs (Intel Xeon Platinum 8488C).", "phono3py and FourPhonon, phonon Boltzmann transport with three-phonon scattering and randomly sampled four-phonon processes, after a fit of force constants to given forces (8 atoms, 1,210 three-phonon q-points): 2.4 min on 16 vCPUs (AMD EPYC).", "Together these used 7.1 vCPU-hours."]}}